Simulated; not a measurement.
{"formula": "VCuZn", "space_group": "I4mm", "property": "relaxed structure and formation energy", "method": {"name": "r²SCAN", "program": "dft", "known_error": "On magnetic metals in our tests, it missed measured formation enthalpies by 0.08 eV per atom and volumes by 2% on average. Its competing phases and elements may have used any of our builds. Put on one zero, their energies agreed within 0.13 meV per atom in nine of ten, but about one magnetic run in fifty ended in another state."}, "notes": ["A learned potential took the relaxation's first steps, and DFT finished it. No distortion of lower symmetry was looked for, except any that an order of spins or orbitals brings, so the crystal may be unstable against one.", "The hull is built from a list of measured and predicted phases of these elements, in the same method. Most of those were relaxed by a learned potential and then loosely by DFT, which in a few left the potential's cell as it was.", "In our tests the cohesive energies of 22 transition metals missed by 0.4 eV per atom on average, and a compound carries its elements' errors in proportion.", "The states at the Fermi level are averaged over about 0.1 eV.", "The formation energy is relative to bcc V, fcc Cu and hcp Zn.", "Our list of phases has no other structure of this formula, so none was compared.", "r²SCAN's large moments on V made several metals' volumes over 5% too large in our tests."], "caution": "Some of these results are doubtful; see the notes after them.", "structure": {"cell": {"a": 2.672, "c": 10.988}, "sites": [["V", "2a", 0, 0, 0], ["Cu", "2a", 0, 0, 0.3326], ["Zn", "2a", 0, 0, 0.6767]], "relaxed_in": "r²SCAN", "before_relaxation": {"source": "a calculated one from the Alexandria database", "space_group": "I4mm", "cell": {"a": 2.637, "c": 11.32}, "sites": [["V", "2a", 0, 0, 0], ["Cu", "2a", 0, 0, 0.3354], ["Zn", "2a", 0, 0, 0.6735]]}}, "values": {"formation_energy_eV_per_atom": -0.055, "energy_above_hull_meV_per_atom": 21, "cohesive_energy_eV_per_atom": 3.4, "band_gap_eV": 0.0, "states_at_fermi_level_per_eV_per_atom": 0.42, "unenhanced_sommerfeld_coefficient_mJ_per_K2_per_mol_of_atoms": 1.0, "density_g_per_cm3": 7.62, "volume_Å3_per_atom": 13.07, "magnetic_order": "antiferromagnetic", "kind_of_order_is_decided_in_this_method": true, "net_moment_μB_per_formula_unit": 0.0, "dimensions_of_bonding": 3, "is_polar": true, "nearest_neighbours_Å": {"Cu–Zn": 2.55, "V–Cu": 2.64}, "neighbours": {"V": "4 Cu at 2.64 Å, 4 V at 2.67 Å and 4 Zn at 2.71 Å [cuboctahedron]", "Cu": "4 Zn at 2.55 Å, 4 V at 2.64 Å and 4 Cu at 2.67 Å [cuboctahedron]", "Zn": "4 Cu at 2.55 Å, 4 Zn at 2.67 Å and 4 V at 2.71 Å [cuboctahedron]"}, "lowest_mixture_of_other_formulas": [{"formula": "V2Zn", "space_group": "Fmmm", "share_of_atoms": 0.5, "formation_energy_eV_per_atom": -0.064, "structure_is_from": "Alexandria"}, {"formula": "Cu3Zn", "space_group": "Pm-3m", "share_of_atoms": 0.386, "formation_energy_eV_per_atom": -0.076, "structure_is_by_analogy": true}, {"formula": "Cu5Zn8", "space_group": "I-43m", "share_of_atoms": 0.114, "formation_energy_eV_per_atom": -0.126, "structure_is_from": "the Materials Project"}], "energy_above_that_mixture_meV_per_atom": 21}, "notes_on_the_results": {"notes": ["Only some starts reach its moments, and DFT often gives such a metal moments that the real one lacks, so this one's may not be real.", "In its magnetic order, a distortion strains the crystal by up to 0.3%, which is averaged out in the structure that is given."]}, "run_times": {"relaxation_and_ground_state": ["The learned potential PET-OMat, first guess at the structure, which DFT may not use (3 atoms): 8 s on 4 vCPUs (AMD EPYC).", "r²SCAN single point, 15 runs: from 3 s (3 atoms, 243 k-points, spin-polarised) to 64 s (6 atoms, 1,200 k-points, spin-polarised) on 4 vCPUs, summing to 3.7 min.", "r²SCAN relaxation, 2 runs (3 atoms, 1,125 k-points): 6 s (6 steps) and 19 s (7 steps) on 4 vCPUs.", "r²SCAN relaxation, 3 runs (6 steps): from 15 s (3 atoms, 6,561 k-points) to 29 s (6 atoms, 525 k-points, spin-polarised) on 16 vCPUs, summing to 63 s.", "r²SCAN single point with band energies (6 atoms, 1,200 k-points, bands at 447 k-points, spin-polarised): 17 s on 16 vCPUs (AMD EPYC).", "Together these used 38 vCPU-minutes."]}}